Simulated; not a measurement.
{"formula": "VCrRh6", "space_group": "P-6m2", "property": "Bader charges", "method": {"name": "r²SCAN, with Bader's analysis of the density", "program": "our DFT code", "known_error": "In our tests on over 100 crystals, our DFT code's and VASP's mean charges of an element differed by 0.01 e in the median, and by about 0.3 e at most, in perchlorates, where our DFT code's match a calculation with all the electrons."}, "notes": ["A Bader charge is not an oxidation state: in a salt it's usually smaller, and in an alloy it also counts how the atoms share the space.", "Our own script averages the atoms' charges, and gives any maximum of the density on a bond between two like atoms of a non-metal or metalloid to those atoms.", "Electrons between the atoms, as in an electride, count as an atom's unless the density has a maximum there.", "The remaining notes are on the crystal's structure and ground state.", "r²SCAN puts the magnetic metals Cr, Fe and Co too low in energy beside many of their compounds, so one that has been made can seem unstable, most of all where that element is among its competing phases.", "r²SCAN can give a metal moments that are too large, or that the real one lacks, and can choose the wrong order."], "values": {"mean_charges_e": {"V": 1.28, "Cr": 1.01, "Rh": -0.38}, "mean_basin_volumes_Å3": {"V": 9.1, "Cr": 9.5, "Rh": 14.8}}, "structure": {"cell": {"a": 5.387, "c": 4.28}, "sites": [["V", "1a", 0, 0, 0], ["Cr", "1d", "1/3", "2/3", 0.5], ["Rh", "3j", 0.4981, 0.5019, 0], ["Rh", "3k", 0.8338, 0.1662, 0.5]], "relaxed_in": "r²SCAN", "starting_structure": "a calculated one from the Open Quantum Materials Database"}, "ground_state": {"method": "r²SCAN", "program": "our DFT code", "energy_above_hull_meV_per_atom": 12, "magnetic_order": "antiferromagnetic"}, "run_times": {"this_property": ["Our DFT code, r²SCAN single point with Bader charges (16 atoms, 486 k-points, spin-polarised): 42 s on 16 vCPUs (AMD EPYC)."]}}